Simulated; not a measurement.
{"formula": "MnCl2", "space_group": "R-3m", "property": "Bader charges", "method": {"name": "r²SCAN+U+rVV10 (U = 1.7 eV on Mn), with Bader's analysis of the density", "program": "our DFT code", "known_error": "In our tests on over 100 crystals, our DFT code's and VASP's mean charges of an element differed by 0.01 e in the median, and by about 0.3 e at most, in perchlorates, where our DFT code's match a calculation with all the electrons."}, "notes": ["A Bader charge is not an oxidation state: in a salt it's usually smaller, and in an alloy it also counts how the atoms share the space.", "Our own script averages the atoms' charges, and gives any maximum of the density on a bond between two like atoms of a non-metal or metalloid to those atoms.", "The remaining notes are on the crystal's structure and ground state.", "In our tests on five chlorides and bromides, the gap in r²SCAN with a U was up to 1.5 eV too narrow.", "r²SCAN+U+rVV10 can choose the wrong magnetic order, or give one to a crystal that really has none."], "structure": {"cell": {"a": 3.692, "c": 17.423}, "sites": [["Mn", "3a", 0, 0, 0], ["Cl", "6c", 0, 0, 0.2536]], "relaxed_in": "r²SCAN+U+rVV10 (U = 1.7 eV on Mn)", "starting_structure": "a calculated one from the Materials Project"}, "values": {"mean_charges_e": {"Mn": 1.45, "Cl": -0.73}, "mean_basin_volumes_Å3": {"Mn": 11.2, "Cl": 28.6}}, "ground_state": {"method": "r²SCAN+U+rVV10", "program": "our DFT code", "energy_above_hull_meV_per_atom": 0, "magnetic_order": "antiferromagnetic"}, "run_times": {"this_property": ["Our DFT code, r²SCAN+U+rVV10 single point with Bader charges (6 atoms, 392 k-points, spin-polarised): 19 s on 4 vCPUs (AMD EPYC)."]}}